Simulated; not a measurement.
{"formula": "Tl3UNp2S6", "space_group": "C2/m", "property": "Mössbauer parameters", "of": {"nucleus": "237Np"}, "method": {"name": "r²SCAN+rVV10", "program": "dft", "known_error": "In our tests its isomer shifts missed 6 measured ones by 6 mm/s on average, of a range of 92."}, "notes": ["The parameters are for atoms at rest. They are calculated with harder PAW data than usual. Velocities are for the γ ray of 59.54 keV. The coupling is eQVzz, for the ground level's tabulated quadrupole moment Q of +3886 mb (Stone, IAEA, INDC(NDS)-0833, 2021).", "The isomer shift is against NpAl₂, from the density at the nucleus by a straight line that is fitted to the measured shifts of 6 sites. So few sites, of which only one is in a metal, make the known error itself unsure. The one of Np(VI) was missed by 16 mm/s when it was left out of the fit. We haven't compared this nucleus's calculated couplings with measured ones.", "Spin–orbit coupling is left out, which can move the gradients at and beside Tl, U and Np. In our tests it moved some heavy elements' by next to nothing, and Bi's in Bi₂Se₃ by over half.", "The gradients are those of the magnetic state, whose order, uneven filling of the orbitals or slight distortion can give a site a gradient or an asymmetry that the structure's symmetry forbids.", "The remaining notes are on the crystal's structure and ground state.", "A partly filled 5f shell has several states in r²SCAN, and a calculation can end in one that is up to 0.1 eV per atom above the lowest, with another gap and another ranking of the magnetic orders.", "The ground state's moments on uranium and neptunium are the spins alone, without the orbital moments that spin–orbit coupling brings. The real moments on uranium and neptunium, and their order, may be quite different, or they may vanish.", "r²SCAN+rVV10 can choose the wrong magnetic order, or give one to a crystal that really has none."], "caution": "The crystal's structure or ground state is in some doubt; see the notes after the results.", "values": {"sites": {"Np": {"isomer_shift_mm_per_s": 22, "quadrupole_coupling_mm_per_s": null}}}, "structure": {"cell": {"a": 7.111, "b": 12.303, "c": 7.796, "beta": 107.62}, "sites": [["Tl", "2a", 0, 0, 0], ["Tl", "4g", 0, 0.3331, 0], ["U", "2d", 0, 0.5, 0.5], ["Np", "4h", 0, 0.1669, 0.5], ["S", "4i", 0.2366, 0, 0.7035], ["S", "8j", 0.2334, 0.3341, 0.7036]], "relaxed_in": "r²SCAN+rVV10", "starting_structure": "a calculated one from the Alexandria database"}, "ground_state": {"method": "r²SCAN+rVV10", "program": "dft", "energy_above_hull_meV_per_atom": 41, "magnetic_order": "ferromagnetic", "kind_of_order_is_decided_in_this_method": false}, "notes_on_the_results": {"notes": ["At Np the calculation gives a quadrupole coupling eQVzz of +25.53 mm/s, from Vzz = +13.0 at 55° to its shortest bond (to S) and η = 0.06, with Vzz in 10²¹ V/m².", "No quadrupole coupling is given as a value, since the f shell may be partly filled, and this calculation can't be relied on for which of its orbitals are filled.", "No hyperfine field is given, since at Np it usually comes mostly from the 5f electrons' orbital moment, which needs spin–orbit coupling.", "The remaining notes are on the crystal's structure and ground state.", "The magnetic order is undecided, since an order that lay near or below parallel spins in rougher runs has no final run on this structure.", "A distortion to a lower symmetry shifts atoms by up to 0.02 Å, which is averaged out in the structure that is given.", "r²SCAN puts the filled 5f levels of uranium and neptunium too high and the empty ones too low, so the real gap may be much wider than r²SCAN's. The ground state leaves out spin–orbit coupling, which may narrow or close its gap."]}, "run_times": {"this_property": ["r²SCAN+rVV10 single point with electric field gradients, with its SCF unconverged, 2 runs (24 atoms, 72 k-points, spin-polarised, 800 eV cutoff): 8.7 to 19 min each on 32 vCPUs (AMD EPYC).", "r²SCAN+rVV10 single point with electric field gradients (24 atoms, 72 k-points, spin-polarised, 800 eV cutoff): 88 min on 32 vCPUs (Intel Xeon).", "Together these used 61 vCPU-hours."]}}